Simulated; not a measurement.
{"material": "CaTiO₃/CaZr₀.₅Ti₀.₅O₃ on CaZr₀.₅Ti₀.₅O₃(001)", "family": "junctions of perovskite oxides", "design": {"substrate": "CaZr0.5Ti0.5O3", "face": "001", "first": "CaTiO3", "second": "CaZr0.5Ti0.5O3"}, "junction": "CaTiO₃/CaZr₀.₅Ti₀.₅O₃ on CaZr₀.₅Ti₀.₅O₃(001)", "structure": "perovskite", "substrate": "CaZr₀.₅Ti₀.₅O₃", "face": "(001)", "method": {"program": "dft", "version": "0.2.0 for most permittivities and relaxations of superlattices", "settings": "PAW at 520 eV. Each layer is relaxed in r²SCAN as a strained bulk crystal. Its band edges are those of a dielectric-dependent hybrid, which is PBE0 with its share of exact exchange set once to the inverse of the layer's electronic permittivity in r²SCAN. r²SCAN adds the shifts from a finer k-mesh and from spin–orbit coupling. The potentials at the atoms of an r²SCAN superlattice line up the two layers, whose middles are held while the interfaces relax, and the barriers are the mean of its two interfaces'."}, "check_against_measurements": {"summary": "The barrier for holes was compared with five measured junctions (Schafranek et al., 2011; Treske et al., 2015; Baniecki et al., 2017; Kim et al., 2019; Hoffmann et al., 2026), which are too few for a verdict. Two of the five are photoemission values that their authors think 0.3 and 0.4 eV too small, and two more junctions were left out since laboratories disagree. Its mean error was 0.58 eV in a value, more than the measured values' mean size of 0.34 eV, and 0.43 eV in a change between two junctions, which beats predicting no change (0.73 eV) only through one of the five. Two barriers calculated as 1.1 eV were measured as 0.16 and 0.30 eV, and one calculated as −0.54 eV as 0.15 eV. HSE06, which hadn't been chosen beforehand, did better on the same five, with 0.37 eV in a value and 0.16 eV in a change. The barrier for electrons did worse than predicting no change, with a mean error of 1.2 eV on six junctions, whose values were derived from valence offsets and gaps, or from tunnelling fits that their authors call underestimates (Kim et al., 2017 and 2019; Cho et al., 2021). Alloys and the gaps are unchecked.", "properties": {"barrier for holes": {"bar": "missed, with too few cases, an error in a change of 0.43 eV, against a bar of 0.35 and 0.73 for predicting no change, and an error in a value of 0.58 eV, against a bar of 0.17", "least_change_taken_as_resolved": "0.75 eV"}}, "failed": {"barrier for electrons": "an error in a change of 0.83 eV, against a bar of 0.13 and 0.27 for predicting no change"}}, "warnings": "An alloy is one small ordered cell, the interfaces are undoped, and the atoms don't vibrate. Whether a layer could be grown, or would relax its strain, separate or take another structure, is untested. Each bulk layer keeps a centre of inversion, so a ferroelectric is calculated unpolarised. The superlattice's free planes can polarise. In five junctions with a titanate, barring their moves in the plane changed the r²SCAN line-up by up to 0.05 eV. Relaxed in the DFT code's r²SCAN, eleven alloys' lattice constants lay from 0.1% below to 0.8% above the interpolated ones, so an alloy's strains can be out by that much. Two B cations in equal amounts are in rock-salt order, whose gap may be far from a random alloy's. The layers share an AO plane at one interface and a BO₂ plane at the other, and the barriers are the mean of the two. Those planes leave no charge even where the cations' valences differ, so any electron gas is left out.", "definitions": "The barrier for electrons is the second layer's conduction edge less the first's, and that for holes is the first's valence edge less the second's. Of the four methods, the last is the result, and the only one that the check against measurements speaks of. The substrate only sets the lattice in the plane. Strain is positive under tension, against a lattice that in an alloy is interpolated linearly between calculated ones.", "barriers_from_the_first_layer_into_the_second_eV": {"r²SCAN": {"electrons": 0.533, "holes": 0.178}, "HSE06": {"electrons": 0.545, "holes": 0.207}, "dielectric-dependent hybrid": {"electrons": 0.646, "holes": 0.377}, "that hybrid with spin–orbit coupling": {"electrons": 0.647, "holes": 0.373}}, "calculated_alignment": "straddling (type I)", "layers": [{"material": "CaTiO₃", "is_an_ordered_model_of_an_alloy": false, "strains_along_the_cell_vectors_in_the_plane_percent": [2.5, 2.5], "principal_strains_in_the_plane_percent": [2.5, 2.5], "strain_along_the_growth_percent": -1.57, "mean_bonds_A": {"Ti–O": 1.977}, "mean_B_O_B_angles_degrees": {"in the plane": 156.6, "across the plane": 153.0}, "electronic_permittivity_r2scan": 5.69, "share_of_exact_exchange": 0.176, "orbitals_of_the_edges_r2scan": {"valence": {"O 2p": 0.993}, "conduction": {"O 2p": 0.022, "Ti 3d": 0.978}}, "gap_eV": {"r²SCAN": 2.677, "HSE06": 3.782, "dielectric-dependent hybrid": 3.828, "that hybrid with spin–orbit coupling": 3.821}, "structure_before_relaxing_A": {"symbols": ["O", "O", "O", "O", "O", "O", "O", "O", "O", "O", "O", "O", "Ti", "Ti", "Ti", "Ti", "Ca", "Ca", "Ca", "Ca"], "cell": [[5.536, 0.0, 0.0], [0.0, 5.536, 0.0], [0.0, 0.0, 7.525693]], "positions": [[1.2456, 1.5224, -0.188146], [4.0136, 1.2456, 0.188146], [1.5224, 4.2904, -0.188146], [4.2904, 4.0136, 0.188146], [0.276794, 0.0, 1.881423], [2.491206, 2.768, 1.881423], [1.2456, 1.5224, 3.950993], [4.0136, 1.2456, 3.5747], [1.5224, 4.2904, 3.950993], [4.2904, 4.0136, 3.5747], [-0.276794, 0.0, 5.64427], [3.044794, 2.768, 5.64427], [0.0, 0.0, 0.0], [2.768, 2.768, 0.0], [0.0, 0.0, 3.762847], [2.768, 2.768, 3.762847], [2.768, 0.0, 1.881423], [0.0, 2.768, 1.881423], [2.768, 0.0, 5.64427], [0.0, 2.768, 5.64427]]}, "structure_after_relaxing_A": {"symbols": ["O", "O", "O", "O", "O", "O", "O", "O", "O", "O", "O", "O", "Ti", "Ti", "Ti", "Ti", "Ca", "Ca", "Ca", "Ca"], "cell": [[5.536, 0.0, 0.0], [0.0, 5.536, 0.0], [0.0, 0.0, 7.518234]], "positions": [[1.200004, 1.570784, 7.208317], [3.968004, 1.197216, 0.309917], [1.567996, 4.338784, 7.208317], [4.335996, 3.965216, 0.309917], [0.438973, 0.105074, 1.879559], [2.329027, 2.873074, 1.879559], [1.200004, 1.570784, 4.069034], [3.968004, 1.197216, 3.4492], [1.567996, 4.338784, 4.069034], [4.335996, 3.965216, 3.4492], [5.097027, -0.105074, 5.638676], [3.206973, 2.662926, 5.638676], [0.0, 0.0, 0.0], [2.768, 2.768, 0.0], [0.0, 0.0, 3.759117], [2.768, 2.768, 3.759117], [2.81004, -0.211868, 1.879559], [-0.04204, 2.556132, 1.879559], [2.72596, 0.211868, 5.638676], [0.04204, 2.979868, 5.638676]]}}, {"material": "CaZr₀.₅Ti₀.₅O₃", "is_an_ordered_model_of_an_alloy": true, "strains_along_the_cell_vectors_in_the_plane_percent": [0.0, 0.0], "principal_strains_in_the_plane_percent": [0.0, 0.0], "strain_along_the_growth_percent": -0.01, "mean_bonds_A": {"Zr–O": 2.087, "Ti–O": 1.968}, "mean_B_O_B_angles_degrees": {"in the plane": 150.0, "across the plane": 149.3}, "electronic_permittivity_r2scan": 4.85, "share_of_exact_exchange": 0.206, "orbitals_of_the_edges_r2scan": {"valence": {"O 2p": 0.991}, "conduction": {"O 2p": 0.035, "Zr 4d": 0.251, "Ti 3d": 0.71}}, "gap_eV": {"r²SCAN": 3.388, "HSE06": 4.534, "dielectric-dependent hybrid": 4.852, "that hybrid with spin–orbit coupling": 4.841}, "structure_before_relaxing_A": {"symbols": ["O", "O", "O", "O", "O", "O", "O", "O", "O", "O", "O", "O", "Zr", "Ti", "Ti", "Zr", "Ca", "Ca", "Ca", "Ca"], "cell": [[5.536, 0.0, 0.0], [0.0, 5.536, 0.0], [0.0, 0.0, 7.829]], "positions": [[1.2456, 1.5224, -0.195727], [4.0136, 1.2456, 0.195727], [1.5224, 4.2904, -0.195727], [4.2904, 4.0136, 0.195727], [0.276797, 0.0, 1.95725], [2.491203, 2.768, 1.95725], [1.2456, 1.5224, 4.110227], [4.0136, 1.2456, 3.718773], [1.5224, 4.2904, 4.110227], [4.2904, 4.0136, 3.718773], [-0.276797, 0.0, 5.87175], [3.044797, 2.768, 5.87175], [0.0, 0.0, 0.0], [2.768, 2.768, 0.0], [0.0, 0.0, 3.9145], [2.768, 2.768, 3.9145], [2.768, 0.0, 1.95725], [0.0, 2.768, 1.95725], [2.768, 0.0, 5.87175], [0.0, 2.768, 5.87175]]}, "structure_after_relaxing_A": {"symbols": ["O", "O", "O", "O", "O", "O", "O", "O", "O", "O", "O", "O", "Zr", "Ti", "Ti", "Zr", "Ca", "Ca", "Ca", "Ca"], "cell": [[5.536, 0.0, 0.0], [0.0, 5.536, 0.0], [-0.040688, 0.0, 7.828444]], "positions": [[1.142126, 1.67328, 7.445134], [3.847608, 1.168733, 0.383508], [1.647704, 4.367267, 7.444936], [4.353186, 3.86272, 0.38331], [0.503117, 0.158352, 2.020562], [2.244539, 2.926352, 1.89366], [1.059264, 1.599267, 4.29773], [3.93047, 1.09472, 3.530912], [1.564843, 4.44128, 4.297532], [4.436048, 3.936733, 3.530714], [4.992196, -0.158352, 5.807882], [3.250773, 2.609648, 5.934784], [0.0, -0.0, 0.0], [2.768, 2.768, 0.0], [-0.020344, -0.0, 3.914222], [2.747656, 2.768, 3.914222], [2.812306, -0.244451, 1.943885], [-0.06465, 2.523549, 1.970337], [2.683006, 0.244451, 5.884559], [0.023962, 3.012451, 5.858107]]}}], "superlattice": {"thicknesses_A": {"CaTiO₃": 20.7, "CaZr₀.₅Ti₀.₅O₃": 25.4}, "atoms_held": [1, 3, 6, 8, 11, 14, 17, 20, 23, 26, 29, 31, 34, 36, 39, 42, 45, 48, 51, 53, 56, 59, 63, 66, 70, 73, 76, 79, 82, 85, 89, 92, 95, 98, 102, 105, 108, 111, 115, 118], "structure_before_relaxing_A": {"symbols": ["O", "O", "O", "O", "O", "O", "O", "O", "O", "O", "O", "O", "O", "O", "O", "O", "O", "O", "O", "O", "O", "O", "O", "O", "O", "O", "O", "O", "O", "O", "O", "O", "O", "Ti", "Ti", "Ti", "Ti", "Ti", "Ti", "Ti", "Ti", "Ti", "Ti", "Ti", "Ca", "Ca", "Ca", "Ca", "Ca", "Ca", "Ca", "Ca", "Ca", "Ca", "Ca", "O", "O", "O", "O", "O", "O", "O", "O", "O", "O", "O", "O", "O", "O", "O", "O", "O", "O", "O", "O", "O", "O", "O", "O", "O", "O", "O", "O", "O", "O", "O", "O", "O", "O", "O", "O", "O", "O", "O", "Zr", "Zr", "Zr", "Ti", "Ti", "Ti", "Ti", "Ti", "Ti", "Ti", "Zr", "Zr", "Zr", "Ca", "Ca", "Ca", "Ca", "Ca", "Ca", "Ca", "Ca", "Ca", "Ca", "Ca", "Ca", "Ca"], "cell": [[5.536, 0.0, 0.0], [0.0, 5.536, 0.0], [-0.132236, 0.0, 46.117586]], "positions": [[1.067768, 1.570784, 45.807669], [1.200004, 1.570784, 7.208317], [1.200004, 1.570784, 14.726551], [3.968004, 1.197216, 7.828151], [3.968004, 1.197216, 15.346385], [1.43576, 4.338784, 45.807669], [1.567996, 4.338784, 7.208317], [1.567996, 4.338784, 14.726551], [4.335996, 3.965216, 7.828151], [4.335996, 3.965216, 15.346385], [0.438973, 0.105074, 1.879559], [0.438973, 0.105074, 9.397793], [0.438973, 0.105074, 16.916027], [2.329027, 2.873074, 1.879559], [2.329027, 2.873074, 9.397793], [2.329027, 2.873074, 16.916027], [1.200004, 1.570784, 4.069034], [1.200004, 1.570784, 11.587268], [1.200004, 1.570784, 19.105502], [3.968004, 1.197216, 3.4492], [3.968004, 1.197216, 10.967434], [3.968004, 1.197216, 18.485668], [1.567996, 4.338784, 4.069034], [1.567996, 4.338784, 11.587268], [1.567996, 4.338784, 19.105502], [4.335996, 3.965216, 3.4492], [4.335996, 3.965216, 10.967434], [4.335996, 3.965216, 18.485668], [5.097027, 5.430926, 5.638676], [5.097027, 5.430926, 13.15691], [3.206973, 2.662926, 5.638676], [3.206973, 2.662926, 13.15691], [3.206973, 2.662926, 20.675144], [-0.0, -0.0, -0.0], [-0.0, -0.0, 7.518234], [-0.0, -0.0, 15.036468], [2.768, 2.768, 7.518234], [2.768, 2.768, 15.036468], [-0.0, -0.0, 3.759117], [-0.0, -0.0, 11.277351], [-0.0, -0.0, 18.795585], [2.768, 2.768, 3.759117], [2.768, 2.768, 11.277351], [2.768, 2.768, 18.795585], [2.81004, 5.324132, 1.879559], [2.81004, 5.324132, 9.397793], [2.81004, 5.324132, 16.916027], [5.49396, 2.556132, 1.879559], [5.49396, 2.556132, 9.397793], [-0.04204, 2.556132, 16.916027], [2.72596, 0.211868, 5.638676], [2.72596, 0.211868, 13.15691], [0.04204, 2.979868, 5.638676], [0.04204, 2.979868, 13.15691], [0.04204, 2.979868, 20.675144], [1.172642, 1.67328, 22.248944], [1.131954, 1.67328, 30.077388], [1.091266, 1.67328, 37.905832], [3.837436, 1.168733, 23.015762], [3.796748, 1.168733, 30.844207], [3.75606, 1.168733, 38.672651], [3.847608, 1.168733, 0.383508], [1.67822, 4.367267, 22.248746], [1.637532, 4.367267, 30.07719], [1.596844, 4.367267, 37.905634], [4.343014, 3.86272, 23.015564], [4.302326, 3.86272, 30.844008], [4.261638, 3.86272, 38.672452], [4.353186, 3.86272, 0.38331], [0.492945, 0.158352, 24.652816], [0.452257, 0.158352, 32.48126], [0.411569, 0.158352, 40.309704], [2.234367, 2.926352, 24.525914], [2.193679, 2.926352, 32.354358], [2.152991, 2.926352, 40.182802], [1.049092, 1.599267, 26.929984], [1.008404, 1.599267, 34.758428], [0.967716, 1.599267, 42.586873], [3.920298, 1.09472, 26.163166], [3.87961, 1.09472, 33.99161], [3.838922, 1.09472, 41.820054], [1.554671, 4.44128, 26.929786], [1.513983, 4.44128, 34.75823], [1.473295, 4.44128, 42.586674], [4.425876, 3.936733, 26.162968], [4.385188, 3.936733, 33.991412], [4.3445, 3.936733, 41.819856], [5.022712, 5.377648, 20.611692], [4.982024, 5.377648, 28.440136], [4.941336, 5.377648, 36.26858], [4.900648, 5.377648, 44.097024], [3.240601, 2.609648, 28.567038], [3.199913, 2.609648, 36.395483], [3.159225, 2.609648, 44.223926], [-0.010172, -0.0, 22.632254], [-0.05086, -0.0, 30.460699], [-0.091548, -0.0, 38.289142], [2.757828, 2.768, 22.632254], [2.71714, 2.768, 30.460699], [2.676452, 2.768, 38.289142], [2.768, 2.768, 0.0], [-0.030516, -0.0, 26.546476], [-0.071204, -0.0, 34.37492], [-0.111892, -0.0, 42.203364], [2.737484, 2.768, 26.546476], [2.696796, 2.768, 34.37492], [2.656108, 2.768, 42.203364], [2.802134, 5.291549, 24.576139], [2.761446, 5.291549, 32.404584], [2.720758, 5.291549, 40.233028], [5.461178, 2.523549, 24.602591], [5.42049, 2.523549, 32.431036], [5.379802, 2.523549, 40.25948], [2.713522, 0.244451, 20.688369], [2.672834, 0.244451, 28.516813], [2.632146, 0.244451, 36.345258], [2.591458, 0.244451, 44.173702], [0.01379, 3.012451, 28.490362], [-0.026898, 3.012451, 36.318806], [-0.067586, 3.012451, 44.14725]]}, "structure_after_relaxing_A": {"symbols": ["O", "O", "O", "O", "O", "O", "O", "O", "O", "O", "O", "O", "O", "O", "O", "O", "O", "O", "O", "O", "O", "O", "O", "O", "O", "O", "O", "O", "O", "O", "O", "O", "O", "Ti", "Ti", "Ti", "Ti", "Ti", "Ti", "Ti", "Ti", "Ti", "Ti", "Ti", "Ca", "Ca", "Ca", "Ca", "Ca", "Ca", "Ca", "Ca", "Ca", "Ca", "Ca", "O", "O", "O", "O", "O", "O", "O", "O", "O", "O", "O", "O", "O", "O", "O", "O", "O", "O", "O", "O", "O", "O", "O", "O", "O", "O", "O", "O", "O", "O", "O", "O", "O", "O", "O", "O", "O", "O", "O", "Zr", "Zr", "Zr", "Ti", "Ti", "Ti", "Ti", "Ti", "Ti", "Ti", "Zr", "Zr", "Zr", "Ca", "Ca", "Ca", "Ca", "Ca", "Ca", "Ca", "Ca", "Ca", "Ca", "Ca", "Ca", "Ca"], "cell": [[5.536, 0.0, 0.0], [0.0, 5.536, 0.0], [-0.132236, 0.0, 46.117586]], "positions": [[1.015688, 1.547844, 45.760356], [1.200004, 1.570784, 7.208317], [1.201051, 1.612899, 14.738558], [3.968004, 1.197216, 7.828151], [3.937465, 1.209649, 15.353198], [1.476995, 4.311069, 45.761789], [1.567996, 4.338784, 7.208317], [1.564357, 4.382134, 14.736012], [4.335996, 3.965216, 7.828151], [4.366549, 3.978131, 15.350277], [0.420441, 0.082437, 1.851277], [0.438973, 0.105074, 9.397793], [0.44107, 0.105324, 16.917699], [2.32789, 2.853828, 1.855184], [2.329027, 2.873074, 9.397793], [2.332398, 2.877592, 16.923866], [1.142703, 1.577386, 4.049878], [1.200004, 1.570784, 11.587268], [1.160499, 1.550222, 19.125276], [3.919334, 1.185058, 3.439404], [3.968004, 1.197216, 10.967434], [3.963244, 1.141201, 18.485928], [1.557135, 4.371354, 4.050119], [1.567996, 4.338784, 11.587268], [1.621943, 4.323359, 19.125109], [4.317374, 3.9262, 3.430544], [4.335996, 3.965216, 10.967434], [4.353844, 3.898117, 18.476032], [5.093331, 5.415781, 5.631354], [5.097027, 5.430926, 13.15691], [3.19163, 2.660405, 5.630298], [3.206973, 2.662926, 13.15691], [3.237212, 2.634233, 20.702898], [-0.028279, 0.112671, -0.064396], [0.0, 0.0, 7.518234], [0.017221, -0.098631, 15.044142], [2.768, 2.768, 7.518234], [2.757717, 2.66785, 15.057031], [0.120143, 0.024406, 3.761516], [0.0, 0.0, 11.277351], [-0.027499, 0.107031, 18.80026], [2.891552, 2.742678, 3.716542], [2.768, 2.768, 11.277351], [2.807676, 2.880383, 18.832182], [2.814652, 5.326488, 1.877965], [2.81004, 5.324132, 9.397793], [2.79689, 5.308634, 16.892689], [5.54615, 2.582119, 1.876381], [5.49396, 2.556132, 9.397793], [-0.020854, 2.545887, 16.88421], [2.75911, 0.205672, 5.64478], [2.72596, 0.211868, 13.15691], [0.06486, 2.996292, 5.645487], [0.04204, 2.979868, 13.15691], [0.051277, 3.014393, 20.626509], [1.165545, 1.702782, 22.258547], [1.131954, 1.67328, 30.077388], [1.093359, 1.67131, 37.909132], [3.848696, 1.193997, 23.001711], [3.796748, 1.168733, 30.844207], [3.755342, 1.173865, 38.684108], [3.953494, 1.126963, 0.280112], [1.70748, 4.403362, 22.264032], [1.637532, 4.367267, 30.07719], [1.592817, 4.367193, 37.908794], [4.348937, 3.876397, 23.018749], [4.302326, 3.86272, 30.844008], [4.257335, 3.867186, 38.685754], [4.339802, 3.903368, 0.280136], [0.503453, 0.169486, 24.663684], [0.452257, 0.158352, 32.48126], [0.401805, 0.161053, 40.330391], [2.234305, 2.935268, 24.524045], [2.193679, 2.926352, 32.354358], [2.145911, 2.931853, 40.192681], [1.052838, 1.601624, 26.938388], [1.008404, 1.599267, 34.758428], [0.930626, 1.632484, 42.597945], [3.923864, 1.104096, 26.159028], [3.87961, 1.09472, 33.99161], [3.826289, 1.101837, 41.848156], [1.5499, 4.44135, 26.937662], [1.513983, 4.44128, 34.75823], [1.476387, 4.468006, 42.605825], [4.423041, 3.946656, 26.160448], [4.385188, 3.936733, 33.991412], [4.330002, 3.955893, 41.864249], [5.047893, 5.37127, 20.646671], [4.978427, 5.381223, 28.44126], [4.941336, 5.377648, 36.26858], [4.944636, 5.396453, 44.172244], [3.242679, 2.611811, 28.566404], [3.199913, 2.609648, 36.395483], [3.119936, 2.60359, 44.22725], [0.007385, 0.001559, 22.655963], [-0.05086, 0.0, 30.460699], [-0.092966, 0.003231, 38.299998], [2.746, 2.77988, 22.634743], [2.71714, 2.768, 30.460699], [2.673682, 2.771178, 38.293618], [2.80613, 2.868689, -0.030021], [-0.02999, 0.006463, 26.554558], [-0.071204, 0.0, 34.37492], [-0.103221, 0.008948, 42.233304], [2.737762, 2.774684, 26.547498], [2.696796, 2.768, 34.37492], [2.63642, 2.765746, 42.210135], [2.814654, 5.300364, 24.562987], [2.761446, 5.291549, 32.404584], [2.722766, 5.297776, 40.257077], [5.456378, 2.531414, 24.598985], [5.42049, 2.523549, 32.431036], [5.364713, 2.530685, 40.294404], [2.726653, 0.277815, 20.645014], [2.670673, 0.248382, 28.518093], [2.632146, 0.244451, 36.345258], [2.594243, 0.237336, 44.249741], [0.01503, 3.014396, 28.492692], [-0.026898, 3.012451, 36.318806], [-0.084259, 3.041347, 44.228997]]}}, "run_times": ["r²SCAN relaxation of a strained layer in the DFT code, 4 runs (20 atoms): 28 to 56 s each on 16 vCPUs (AMD EPYC, Intel Xeon).", "r²SCAN bands and permittivity of a strained layer in the DFT code, 2 runs (20 atoms): 44 to 97 s each on 16 vCPUs (AMD EPYC, Intel Xeon).", "r²SCAN, HSE06, dielectric-dependent hybrid and spin–orbit levels of a strained layer in the DFT code, 2 runs (20 atoms): 120 to 121 s each on 16 vCPUs (AMD EPYC, Intel Xeon).", "r²SCAN relaxation of the superlattice (120 atoms): 309 s on 16 vCPUs (AMD EPYC)."]}